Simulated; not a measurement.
{"formula": "YMnIrGe2", "space_group": "I-4m2", "property": "Bader charges", "method": {"name": "r²SCAN, with Bader's analysis of the density", "program": "our DFT code", "known_error": "In our tests on over 100 crystals, our DFT code's and VASP's mean charges of an element differed by 0.01 e in the median, and by about 0.3 e at most, in perchlorates, where our DFT code's match a calculation with all the electrons."}, "notes": ["A Bader charge is not an oxidation state: in a salt it's usually smaller, and in an alloy it also counts how the atoms share the space.", "Our own script averages the atoms' charges, and gives any maximum of the density on a bond between two like atoms of a non-metal or metalloid to those atoms.", "Electrons between the atoms, as in an electride, count as an atom's unless the density has a maximum there.", "The values leave out spin–orbit coupling.", "The remaining notes are on the crystal's structure and ground state.", "r²SCAN can give a metal moments that are too large, or that the real one lacks, and can choose the wrong order."], "caution": "The crystal's structure or ground state is in some doubt; see the notes after the results.", "values": {"mean_charges_e": {"Y": 1.71, "Mn": 0.66, "Ir": -1.25, "Ge": -0.56}, "mean_basin_volumes_Å3": {"Y": 15.4, "Mn": 12.1, "Ir": 22.8, "Ge": 18.6}}, "structure": {"cell": {"a": 4.023, "c": 10.803}, "sites": [["Y", "2a", 0, 0, 0], ["Mn", "2c", 0, 0.5, 0.25], ["Ir", "2d", 0, 0.5, 0.75], ["Ge", "4e", 0, 0, 0.3855]], "relaxed_in": "r²SCAN", "starting_structure": "a calculated one from the Alexandria database"}, "ground_state": {"method": "r²SCAN", "program": "our DFT code", "energy_above_hull_meV_per_atom": 0, "magnetic_order": "antiferromagnetic"}, "notes_on_the_results": {"notes": ["The remaining notes are on the crystal's structure and ground state.", "In its magnetic order, a distortion shifts atoms by up to 0.01 Å, which is averaged out in the structure that is given."]}, "run_times": {"this_property": ["Our DFT code, r²SCAN single point with Bader charges (10 atoms, 540 k-points, spin-polarised): 46 s on 16 vCPUs (AMD EPYC)."]}}